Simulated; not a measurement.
{"property": "XPS core-level shifts at a defect", "host": "wurtzite GaN", "formula": "GaN", "space_group": "P6_3mc", "defect": "Ca on a site of Ga next to F on a site of N", "symbol": "Ca_Ga–F_N(-1)", "charge": -1, "series": ["Core-level shifts of F in wurtzite GaN", "Core-level shifts of Ca in wurtzite GaN", "Core-level shifts of the host's atoms around a guest on a site of Ga next to F on a site of N in wurtzite GaN"], "method": "Every value is calculated by DFT, and not measured, in the plane-wave PAW program VASP 6.6.1. The cell has 156 sites, on a lattice from r²SCAN in our DFT code, with one mean-value k-point, a cutoff of 410 eV, a finer grid for the density than usual and the PAW files Ca_sv, F, Ga_d_GW and N. The start is the lowest state of this charge in an earlier search of many sites, shapes and spins, in r²SCAN and HSE06. Its relaxation is in the meta-GGA r²SCAN, as a closed shell. That state's bonds, charges and core levels are used to choose at most three atoms, within 5.5 Å of the defect. On that structure, r²SCAN, the screened hybrid HSE06 and the GGA PBEsol give each one's binding energy as the difference of two total energies (ΔSCF), without and with a whole core hole. Its electron leaves the cell, the valence electrons relax, and the atoms and the other core electrons are held. The hole has no spin, and there is no spin–orbit coupling. Such an energy holds a constant of the PAW file, so only its shift is given, from a reference in the same supercell. Our own code aligns each cell with the perfect one by its far atoms' core levels, and takes out the potential of a charged defect's images, as Kumagai and Oba's point charges (Phys. Rev. B 89, 195205) in the crystal's calculated static permittivity. Bader charges are from critic2, with the smooth valence density summed in the whole density's basins, so they can differ from all-electron ones. The warm-ups start from neutral atoms' density, which in a charged cell draws a harmless warning from VASP's mixer (BRMIX).", "definitions": "A positive shift is to a higher binding energy. It's that between two peaks of one sample, with one Fermi level, in the limit of few defects. A defect that moves the Fermi level also moves all the peaks together, which isn't counted. A charged defect's own potential is counted, with no screening by free carriers or by a nearby defect of the other sign. The initial-state part is from the Kohn–Sham core level in the ground state, and the screening part is the rest, which is negative where the electrons screen the hole better than at the reference. The final state is the one that an SCF with a closed shell reached, and there are no satellites, widths or intensities. Few atoms lie beside a dilute defect, so a shift doesn't show that its peak could be seen. A small v is a vacancy.", "lab_check": "This method missed its lab check, whose mark was a mean miss of 25%. On 36 shifts of a host's atom with one or two known bonds changed, r²SCAN's mean miss was 0.63 eV, or 56% of the measured shifts' mean size (59% in HSE06 and 52% in PBEsol). Of the 34 that were measured at 0.3 eV or more, it gave 33 the right sign and 1 almost no shift, but it gave the smaller shift of Si–H in silicon the wrong sign. All are lines of O, C, Si, Ge or As, so no metal's line was checked, and none was measured at a lone defect in a bulk crystal. They are of the same bond at a surface, at an interface or in a film, where its strain, screening and charge differ. Our shift was too large in 13 of the 14 where our defect was charged (mostly O–H), and too small in 15 of the 22 where it was neutral. On 6 shifts between two forms of a guest, mostly in heavily doped or implanted samples, r²SCAN's mean miss was 2.55 eV (89%), with every sign right. Most of that miss is from two shifts in SiO₂ between forms of opposite charge, which it made about 2.5 times too large.", "known_error": "In our tests in r²SCAN, a cell about twice as large moved 35 shifts at 16 charged defects by a mean 0.02 eV (1.5% of their mean size) and at most 0.08, and 12 shifts at 6 neutral ones by a mean 0.04 eV (6%) and at most 0.15, at a deep defect in silicon. A cutoff of 600 eV with harder PAW files for the light elements moved 20 shifts by a mean 0.01 eV (0.7%). Like atoms' core levels in the perfect cells differ by up to 0.04 eV, and mostly by under 0.01, so a shift of under 0.1 eV means little. Searching 61 defects again, with three times the random moves, found a lower state at 7 of their 183 stable charges (4%).", "lines": [{"line": "F 1s", "atom": "F1", "which": "the defect's own F", "neighbours_in_r²SCAN": "2 Ga at 1.88 to 2.11 Å and 1 Ca at 2.14 Å", "Bader_charge_in_r²SCAN_e": -0.84, "against": "the line of F_N(+2) in the same crystal", "shift_eV": {"r²SCAN": -2.38, "HSE06": -2.47, "PBEsol": -2.22}, "agreement_between_methods": "The three methods agree on the sign. They span 0.25 eV, or 11% of their mean size.", "parts_in_r²SCAN_eV": {"initial_state": -2.76, "screening": 0.38}, "alignment_and_images_included_in_r²SCAN_eV": -0.97, "reference_sites_in_r²SCAN": [{"neighbours": "4 Ga at 2.19 to 2.28 Å", "Bader_charge_e": -0.83}]}, {"line": "Ca 2p", "atom": "Ca2", "which": "the defect's own Ca", "neighbours_in_r²SCAN": "1 F at 2.14 Å and 3 N at 2.21 to 2.26 Å", "Bader_charge_in_r²SCAN_e": 1.44, "against": "the line of Ca_Ga(-1) in the same crystal", "shift_eV": {"r²SCAN": 0.37, "HSE06": 0.37, "PBEsol": 0.34}, "agreement_between_methods": "The three methods agree on the sign. They span 0.03 eV, or 8% of their mean size.", "parts_in_r²SCAN_eV": {"initial_state": 0.49, "screening": -0.12}, "alignment_and_images_included_in_r²SCAN_eV": 0.01, "reference_sites_in_r²SCAN": [{"neighbours": "4 N at 2.22 to 2.24 Å", "Bader_charge_e": 1.43}]}, {"line": "N 1s", "atom": "N8", "which": "the N whose bonds the defect changes most, or one of several such, which is on or near a site of its own, 2.3 Å from the nearest part of the defect", "neighbours_in_r²SCAN": "3 Ga at 1.87 to 1.90 Å and 1 Ca at 2.26 Å", "Bader_charge_in_r²SCAN_e": -1.65, "against": "the line of N in the perfect crystal", "shift_eV": {"r²SCAN": -1.3, "HSE06": -1.33, "PBEsol": -1.26}, "agreement_between_methods": "The three methods agree on the sign. They span 0.07 eV, or 5% of their mean size.", "parts_in_r²SCAN_eV": {"initial_state": -1.4, "screening": 0.1}, "alignment_and_images_included_in_r²SCAN_eV": -0.3, "reference_sites_in_r²SCAN": [{"neighbours": "4 Ga at 1.95 Å", "Bader_charge_e": -1.61}]}], "structure_in_r²SCAN": {"shape": "One F lies between the sites, with 2 Ga at 1.88 to 2.11 Å and 1 Ca at 2.14 Å. One Ca lies on a 4-fold site of Ga, with 1 F at 2.14 Å and 3 N at 2.21 to 2.26 Å. A 4-fold site of N is empty, 1.25 Å from the F and 1.85 Å from the Ca. Those two atoms are 2.14 Å apart.", "largest_force_eV_per_Å": 0.04, "triplet_above_the_closed_shell_at_this_structure_and_k_point_eV": 2.16, "nearest_and_most_shifted_atoms": {"columns": "atom, x, y and z (Å from the defect's middle), Bader charge (e), and initial-state shift (eV; Ca 2p, F 1s, Ga 2p and N 1s) from its own site in the perfect crystal, or for one of the defect's own atoms from its reference", "rows": ["F1 0.567 0.385 -0.716 -0.84 -2.76", "Ca2 -1.053 0.215 0.670 +1.44 +0.49", "Ga3 0.628 -2.261 0.742 +0.82 -0.55", "Ga4 0.491 -0.553 -2.347 +1.66 +0.21", "Ga5 2.077 0.185 0.740 +1.39 -0.03", "N6 -2.921 -0.716 -0.061 -1.67 -1.33", "N7 -1.102 0.306 2.897 -1.68 -1.31", "N8 -1.129 2.369 -0.016 -1.65 -1.40", "N9 2.118 2.123 0.097 -1.59 -0.46", "N10 2.156 0.336 -2.678 -1.61 -0.38", "Ga11 2.081 2.126 -1.873 +1.63 -0.26", "N12 -1.185 0.338 -2.633 -1.62 -0.29", "Ga13 -1.116 2.186 -1.909 +1.62 -0.47", "Ga14 0.493 3.083 0.674 +1.60 -0.51", "N15 -1.057 -3.279 0.067 -1.60 -0.29", "Ga16 -2.728 -2.455 0.675 +1.60 -0.47", "Ga17 0.494 -0.625 3.354 +1.60 -0.52", "N18 0.494 -2.470 2.726 -1.62 -0.61", "Ga19 -2.706 3.113 0.673 +1.61 -0.55"]}, "references": {"Ca_Ga(-1)": "One Ca lies on a 4-fold site of Ga, with 4 N at 2.22 to 2.24 Å.", "F_N(+2)": "One F lies on a 4-fold site of N, with 4 Ga at 2.19 to 2.28 Å."}, "primitive_cell_Å": ["3.1839 0.0000 0.0000", "-1.5920 2.7574 0.0000", "0.0000 0.0000 5.1846"], "supercell_matrix": [[3, -1, 1], [-2, -3, 2], [1, -2, -2]], "nearest_image_Å": 12.6}, "run_times": ["r²SCAN relaxation in VASP, with core levels and a triplet's single point, 3 runs (156 atoms): 1,122 to 2,172 s each on 16 vCPUs (AMD EPYC, Intel Xeon).", "r²SCAN relaxation of the perfect cell in VASP, with core levels (156 atoms): 701 s on 16 vCPUs (AMD EPYC).", "r²SCAN single point in VASP, and its Bader charges in critic2, 4 runs (156 atoms): 464 to 795 s each on 16 vCPUs (AMD EPYC).", "r²SCAN single points without a core hole and with each, in VASP, from a semilocal warm-up, 4 runs (156 atoms): 970 to 3,211 s each on 16 vCPUs (AMD EPYC, Intel Xeon).", "HSE06 single point without a core hole, in VASP, from a semilocal warm-up, 4 runs (156 atoms): 2,472 to 3,532 s each on 16 vCPUs (AMD EPYC).", "HSE06 single point with a core hole, in VASP, from a semilocal warm-up, 6 runs (156 atoms): 1,786 to 3,754 s each on 16 vCPUs (AMD EPYC, Intel Xeon).", "PBEsol single points without a core hole and with each, in VASP, from a semilocal warm-up, 4 runs (156 atoms): 424 to 1,543 s each on 16 vCPUs (AMD EPYC, Intel Xeon).", "PBEsol single point without a core hole, in VASP, from a semilocal warm-up (156 atoms): 181 s on 16 vCPUs (Intel Xeon)."]}